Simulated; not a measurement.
{"formula": "CaHfIr2Al", "space_group": "I-4m2", "property": "electric field gradients and quadrupole couplings", "method": {"name": "r²SCAN", "program": "dft", "known_error": "These runs use's own PAW data, which differ from the ground state's."}, "notes": ["The gradients are for atoms at rest. Vzz is the tensor's principal value of largest size. A coupling is the size of eQVzz/h, for the isotope's tabulated quadrupole moment Q (Stone, IAEA, INDC(NDS)-0833, 2021).", "Spin–orbit coupling is left out, which can move the gradients at and beside Hf and Ir. In our tests it moved some heavy elements' by next to nothing, and Bi's in Bi₂Se₃ by over half."], "caution": "Some of these results are doubtful; see the notes after them.", "values": {"sites": {"Ca": {"Vzz_1e21_V_per_m2": 2.64, "asymmetry": 0.0, "isotope": "43Ca", "quadrupole_coupling_size_MHz": 2.6, "highest_NQR_line_MHz": 0.558}, "Hf": {"Vzz_1e21_V_per_m2": 11.1, "asymmetry": 0.0, "isotope": "177Hf", "quadrupole_coupling_size_MHz": 906, "highest_NQR_line_MHz": 194}, "Ir": {"Vzz_1e21_V_per_m2": -21.3, "asymmetry": 0.58, "Vzz_axis": "along c (towards a neighbouring Ir)", "isotope": "191Ir", "quadrupole_coupling_size_MHz": 421, "highest_NQR_line_MHz": 222}, "Al": {"Vzz_1e21_V_per_m2": 0.88, "asymmetry": 0.0, "isotope": "27Al", "quadrupole_coupling_size_MHz": 3.12, "highest_NQR_line_MHz": 0.937}}}, "structure": {"cell": {"a": 4.192, "c": 11.362}, "sites": [["Ca", "2a", 0, 0, 0], ["Hf", "2c", 0, 0.5, 0.25], ["Ir", "4e", 0, 0, 0.3872], ["Al", "2d", 0, 0.5, 0.75]], "relaxed_in": "r²SCAN", "starting_structure": "a calculated one from the Alexandria database"}, "ground_state": {"method": "r²SCAN", "program": "dft", "energy_above_hull_meV_per_atom": 31, "magnetic_order": "none"}, "notes_on_the_results": {"notes": ["By Löwdin's projections in the DFT code, Ir's d orbitals hold 8.14 electrons, and dxy + dx²−y² − (dxz + dyz)/2 − dz² is +0.17, with z along the axis of Vzz. These counts move charge from anions to cations, so they compare only between sites with like neighbours, and to about 0.03 electron. A positive imbalance makes Vzz more positive, but uneven p orbitals, which aren't counted, often outweigh it.", "The gradient at Ir is less sure than the known error says.", "At Ca, Hf and Al, a coarser mesh of k-points may change the gradient by up to a quarter, or by 0.04 × 10²¹ V/m² where it is small."]}, "run_times": {"this_property": ["r²SCAN single point with electric field gradients (5 atoms, 4,000 k-points): 63 s on 4 vCPUs (Intel Xeon).", "r²SCAN single point with electric field gradients on a coarser k-mesh as a check (5 atoms, 1,944 k-points): 26 s on 4 vCPUs (Intel Xeon).", "r²SCAN single point (5 atoms, 864 k-points): 21 s on 4 vCPUs (AMD EPYC).", "Together these used 7.3 vCPU-minutes."]}}